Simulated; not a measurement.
{"film": "amorphous InGaZnO₄ of low density (4.75 g/cm³)", "defect": "one added O", "series": "Added O atoms in amorphous InGaZnO₄ of low density (4.75 g/cm³), from site to site", "method": "Plane-wave PAW DFT in our DFT code, at the one k-point (¼, ¼, ¼) and at the film's own fixed lattice. r²SCAN found the structures, with the middle of a smooth cutoff at 330 eV in the searches and then at 540 eV. HSE06, DD-PBE0 and HISS are single points at those structures, at 510 eV. DD-PBE0 has 1/ε∞ = 0.337 of exact exchange, by the film's calculated ε∞, and HISS is a double range-separated hybrid. An even number of electrons was relaxed without spin, and then tested for a lower magnetic state in r²SCAN, but in the hybrids only at a peroxide's saddles with a narrow gap. \"HSE06, relaxed\" is no single point, but has each structure converged again in HSE06. At each charge DFT relaxed starting structures about the site. Where a first round of those gave a form of the wanted sort, with an even number of electrons, a learned potential proposed more. The lowest form of that sort was taken, which needn't be the lowest in the cell. Where hops were searched, it then settled, step by step, into any lower minimum that it reaches with its charge kept, either over less than 0.2 eV or, if that minimum is no hop away, by a way no higher than its lowest hop. The film wasn't annealed about it. At −2 the added O is an oxide ion like the rest, and is taken to be the one that is left over when all O are matched to the perfect film's sites by the least movement. At 0 two O are bonded, as a peroxide. The first starts lay within about 3.5 Å of the chosen O, and were followed wherever they relaxed to. The charge −1, which has one hole within 4.2 Å of the added O, was searched from their forms. A single hole counts as trapped if two atoms have at least 0.45 of its spin in r²SCAN, by Hirshfeld's moments. r²SCAN tends to spread a hole, and to distort the film too little about it. It may find none where a hybrid would, and the hybrids' single points may bind one too weakly. That, or a missed form, would make the correlation energy U too low. So a hole was also relaxed in HSE06 directly, with the metals pushed back from one O near the defect, and the spin set there. It began from r²SCAN's lowest minimum, or from the form with no hole, and r²SCAN's starts may include its result. In \"HSE06, relaxed\", levels and comparisons between sites take the lower of the two forms, unless that hole went over 4.2 Å away. Where it's over 0.1 eV the lower, those comparisons leave out the other methods' values that involve this charge, as a film's means always do. They leave out those values in every method where HSE06's hole didn't stay at the defect, and r²SCAN's lies over 0.2 eV above one that spread or went elsewhere. A formation energy has the Fermi level at the same method's conduction edge, counts O from ½O₂ at rest, and has Kumagai and Oba's correction for a charge's images. A level (q/q′) is the Fermi level at which those charges' lowest forms tie. Unless they say otherwise, levels are counted from the same method's conduction edge in the perfect cell, with its atoms at rest, so a positive one is in the band. The valence edge is that cell's highest filled level, and a level under it means that the holes would rather be in the band. Two charges' forms may lie at different places, and what is calculated from both then includes the energy of that move. The edges are from a 2×2×2 mesh through Γ. Electrons that spread over more than a quarter of the atoms are the band's, and give no value. Atoms' charges and spins, lengths and harmonic wavenumbers are r²SCAN's, the last with all but the defect's own atoms held. A free energy adds the ideal gases, those atoms' modes and an O₂'s spin states, less the chosen O's three modes for each O of the film that those atoms include or replace, and no other change in the film's vibrations or edges. To see whether the glass itself had relaxed, each of r²SCAN's forms was undone and relaxed, which can miss a gain. A form one hop away wasn't, and may include one. It's the end of a hop that was recorded, and others may end lower. In, Ga and Zn count as bonded to O, F or N within 2.65, 2.35 and 2.5 Å, and to Cl within 0.35 more. Two anions are bonded within 2.1 Å, or 2.3 with Cl. A metal's count of O leaves out an added O₂. Its bond to O is broken or made if it passes that length by 0.15 Å on both sides. Coordinates are in Å from the middle of the defect's anions, or from the O that has most of a lone hole, as are a form's distances to the chosen site and to other forms. The film's change leaves out any atom that is added or taken out, with its bonds.", "film's_making": "The film is modelled by 8 cubic, periodic and stoichiometric cells of 168 atoms, with no surface and no hydrogen of their own. A learned potential cooled each from a melt, at 10 K/ps from 1,900 to 700 K, in a swollen box that it then released, which left it less dense, with wider voids. r²SCAN relaxed the cells to zero pressure, though a cube keeps a shear stress of about 1 GPa, and aged them: it put a vacancy (neutral, and +2) or a proton at each O, or a hydride beside each metal atom, relaxed, undid that and relaxed again, and kept any form that was over 0.04 eV lower with no O–O or metal–metal bond. A wider search can still find lower ones. A sputtered or ALD film isn't made so, and its structure may differ.", "known_errors": "At 30 sites of ten such defects in three compositions, r²SCAN's search was repeated with up to twice the starts and other random shakes. Of their 55 forms, 51 kept their energy within 0.05 eV. The other four differed by 0.3 to 0.5 eV (20 to 35% of r²SCAN's mean gap), two each way, so a search can miss a lower form. In cells four times as large, relaxed again in r²SCAN at the lower cutoff and with no new search, 55 formation energies moved by 0.13 eV, and 39 levels by 0.12 (root mean squares; both about 9% of that gap). Those of charged added O, of two holes and of two trapped electrons moved by up to 0.5. At the same structures, 16 r²SCAN levels differed in VASP by 0.04 eV, and 47 formation energies by 0.08 (root mean squares; 3 and 6% of that gap). From each method's conduction edge, 27 two-electron levels of added O, and of N, F or Cl in an O's place, lay on average 0.60 eV higher in r²SCAN than in the RPA with G₀W₀'s edge, and 0.42 higher in HSE06 (20 and 14% of G₀W₀'s gap). DD-PBE0's and HISS's differed from the RPA's by 2 and 4% of it (root mean squares).", "lab_check": "No energy or level of this defect in an amorphous film was compared with a measurement, so those and their trends with composition are unchecked. We found no sound measured energy of a peroxide of In, Ga or Zn. In crystals, the enthalpies of making Li₂O₂, SrO₂ and BaO₂ from their metals' oxides and O₂ were compared with measured ones, at 298 K and with r²SCAN's harmonic modes. HSE06's were too high by 0.29 eV for each added O (a root mean square; 49% of their size), which misses our bar of 0.2 eV, DD-PBE0's by 49%, HISS's by 41% and r²SCAN's by 27%. HSE06's changes between metals were off by 17% of the measured changes, within our bar of 50%. HSE06's gap of amorphous InGaZnO₄ is 21% under measured ones, and DD-PBE0's and HISS's are 8 to 9% over.", "cell": {"atoms": "In24 Ga24 Zn24 O96", "side_Å": 13.91, "film's_density_g/cm³": 4.75}, "site": "cell 2, site 135, an O that was chosen at random, apart from its cell's others", "cell's_gap_eV": {"r²SCAN": 1.58, "HSE06": 2.71, "DD-PBE0": 4.26, "HISS": 3.59, "HSE06, relaxed": 2.72}, "calculated_static_permittivity_in_the_correction": 8.0, "charges": [{"charge": "0", "starting_structures": "42", "it_is": "a peroxide ion", "bonds": ["O–O at 1.492 Å"], "its_anions": [{"atom": "O", "its_metals_(and_how_many_O_each_has)": "Zn at 2.00 Å (4 O), Zn at 2.34 Å (5 O)", "Bader_charge_e": -0.72}, {"atom": "O", "its_metals_(and_how_many_O_each_has)": "Zn at 2.05 Å (4 O), In at 2.18 Å (5 O)", "Bader_charge_e": -0.69}], "from_the_chosen_site_Å": 2.91, "film's_change": {"furthest_move": "Zn by 1.87 Å", "move_over_0.5_Å": "2 Zn and 3 O", "bonds_broken": "1 In–O and 2 Zn–O", "bonds_made": "1 Ga–O and 1 Zn–O"}, "atoms_within_3.5_Å_xyz": "O 0.46 0.19 -0.56; O -0.46 -0.19 0.56; Zn 0.21 -2.13 0.62; Zn 0.57 2.18 -0.69; In -2.48 0.34 -0.06; Zn 2.56 -0.46 0.27; Ga -0.31 0.08 -2.78; O -2.02 -0.38 -1.97; O 2.02 0.18 2.00; O 1.88 -2.23 -0.55; O 0.38 2.71 1.18; O -1.50 -2.80 -0.03; O -0.19 1.97 -2.55; Ga -1.71 -2.23 -1.75; O 1.80 -0.11 -2.79; O -0.17 -1.99 -2.72; Ga 1.64 1.93 2.32; Ga 1.62 -1.90 -2.40", "its_own_atoms'_wavenumbers_cm⁻¹": [858, 451, 408, 335, 278, 205], "highest_filled_Kohn–Sham_level,_where_it's_over_the_valence_edge_and_lies_at_the_defect,_from_the_conduction_edge_eV": {"r²SCAN": -1.39, "HSE06": -2.56, "HSE06, relaxed": -2.45}, "formation_energy_eV": {"r²SCAN": 0.52, "HSE06": 0.7, "DD-PBE0": 0.68, "HISS": 0.64, "HSE06, relaxed": 0.69}, "to_add_for_a_free_energy_eV": {"against": "0.2 bar of O₂"}}, {"charge": "−1", "starting_structures": "16, of which 7 spread the hole over many atoms and 1 shared their charge with a band, or had no bond to hold it", "its_anions": [{"atom": "O", "its_metals_(and_how_many_O_each_has)": "Ga at 1.90 Å (5 O), Zn at 2.02 Å (5 O), In at 2.19 Å (6 O)", "Bader_charge_e": -1.01, "spin": 0.49}], "atoms_with_at_least_0.1_of_the_hole's_spin": [{"atom": "O", "its_metals_(and_how_many_O_each_has)": "Ga at 1.90 Å (5 O), Zn at 2.02 Å (5 O), In at 2.19 Å (6 O)", "Bader_charge_e": -1.01, "spin": 0.49, "is_the_defect's_own_atom": true}, {"atom": "O", "its_metals_(and_how_many_O_each_has)": "Zn at 1.94 Å (5 O), In at 2.12 Å (6 O), In at 2.16 Å (6 O)", "Bader_charge_e": -1.05, "spin": 0.42, "from_the_first_Å": 2.38, "is_the_defect's_own_atom": false}], "from_the_chosen_site_Å": 5.65, "film's_change": {"furthest_move": "O by 1.18 Å", "move_over_0.5_Å": "3 O", "bonds_broken": "1 Ga–O and 1 Zn–O", "bonds_made": "1 In–O and 1 Ga–O"}, "atoms_within_3.5_Å_xyz": "O 0.00 0.00 0.00; Ga -0.71 1.18 -1.30; Zn 0.05 0.84 1.83; In 1.93 -0.84 0.61; O 1.74 1.28 1.00; O -2.03 -0.15 -1.77; O 0.96 1.87 -1.89; O 0.85 -1.00 2.51; O -1.42 2.51 -0.19; O -1.95 -2.41 0.31; Ga -2.12 -1.97 -1.47; O 1.59 -2.86 -0.04; O -1.41 0.42 3.00", "formation_energy_eV": {"r²SCAN": -0.38, "HSE06": -0.18, "DD-PBE0": -0.76, "HISS": -0.43, "HSE06, relaxed": -0.21}, "of_which_the_images'_correction_in_r²SCAN_eV": 0.16, "the_hole_as_it_relaxed_in_HSE06_directly,_with_that_method's_lengths_and_spins": {"its_anions": [{"atom": "O", "its_metals_(and_how_many_O_each_has)": "Ga at 1.90 Å (5 O), Zn at 2.03 Å (5 O), In at 2.19 Å (6 O)", "spin": 0.55}], "atoms_with_at_least_0.1_of_the_hole's_spin": [{"atom": "O", "its_metals_(and_how_many_O_each_has)": "Ga at 1.90 Å (5 O), Zn at 2.03 Å (5 O), In at 2.19 Å (6 O)", "spin": 0.55, "is_the_defect's_own_atom": true}, {"atom": "O", "its_metals_(and_how_many_O_each_has)": "Zn at 1.94 Å (5 O), In at 2.11 Å (6 O), In at 2.14 Å (6 O)", "spin": 0.41, "from_the_first_Å": 2.32, "is_the_defect's_own_atom": false}], "from_the_chosen_site_Å": 5.67, "from_the_other_charges'_forms_Å": {"0": 3.7, "−2": 3.0}, "film's_change": {"furthest_move": "O by 1.13 Å", "move_over_0.5_Å": "3 O", "bonds_broken": "1 Ga–O and 1 Zn–O", "bonds_made": "1 In–O and 1 Ga–O"}, "formation_energy_eV": {"HSE06, relaxed": -0.21}}}, {"charge": "−2", "starting_structures": "48", "it_is": "an oxide ion", "its_anions": [{"atom": "O", "its_metals_(and_how_many_O_each_has)": "Ga at 1.86 Å (4 O), In at 2.12 Å (6 O), In at 2.12 Å (6 O)", "Bader_charge_e": -1.31}], "from_the_chosen_site_Å": 7.7, "film's_change": {"furthest_move": "Zn by 1.92 Å", "move_over_0.5_Å": "1 Zn, 7 O and 1 Ga", "bonds_broken": "2 In–O, 1 Ga–O and 2 Zn–O", "bonds_made": "2 In–O, 1 Ga–O and 2 Zn–O"}, "atoms_within_3.5_Å_xyz": "O 0.00 0.00 0.00; Ga 0.92 0.98 1.29; In -0.31 -2.03 -0.51; In 0.05 1.39 -1.60; O 1.66 2.11 0.01; O 2.12 -0.20 2.04; O -2.16 -1.57 -1.37; O -1.04 2.83 -0.44; O 1.35 -2.85 0.63; O 1.08 -2.19 -2.15; O -1.55 -2.63 1.24; O -1.28 0.52 -2.99; Zn 2.77 -1.59 0.84; O 0.13 1.73 2.82; O 1.72 0.75 -2.76; Ga 2.34 -0.92 -2.39", "its_own_atoms'_wavenumbers_cm⁻¹": [632, 482, 231], "formation_energy_eV": {"r²SCAN": -1.76, "HSE06": -1.78, "DD-PBE0": -2.93, "HISS": -2.33, "HSE06, relaxed": -1.83}, "of_which_the_images'_correction_in_r²SCAN_eV": 0.57, "to_add_for_a_free_energy_eV": {"against": "0.2 bar of O₂"}}], "between_the_charges'_forms_in_r²SCAN_Å": {"0 and −1": 3.7, "0 and −2": 6.0, "−1 and −2": 3.0}, "levels_from_the_conduction_edge_eV": {"(0/−2)": {"r²SCAN": -1.14, "HSE06": -1.24, "DD-PBE0": -1.81, "HISS": -1.49, "HSE06, relaxed": -1.26}, "(0/−1)": {"r²SCAN": -0.9, "HSE06": -0.89, "DD-PBE0": -1.44, "HISS": -1.08, "HSE06, relaxed": -0.9}, "(−1/−2)": {"r²SCAN": -1.38, "HSE06": -1.6, "DD-PBE0": -2.17, "HISS": -1.9, "HSE06, relaxed": -1.62}}, "those_levels_over_the_valence_edge_eV": {"(0/−2)": {"r²SCAN": 0.44, "HSE06": 1.47, "DD-PBE0": 2.45, "HISS": 2.1, "HSE06, relaxed": 1.46}, "(0/−1)": {"r²SCAN": 0.69, "HSE06": 1.82, "DD-PBE0": 2.82, "HISS": 2.52, "HSE06, relaxed": 1.82}, "(−1/−2)": {"r²SCAN": 0.2, "HSE06": 1.11, "DD-PBE0": 2.08, "HISS": 1.69, "HSE06, relaxed": 1.1}}, "correlation_energy_U,_the_second_electron's_level_less_the_first's_eV": {"r²SCAN": -0.48, "HSE06": -0.71, "DD-PBE0": -0.73, "HISS": -0.82, "HSE06, relaxed": -0.73}, "stablest_of_these_charges_at_the_conduction_edge,_before_any_hop": {"r²SCAN": "−2", "HSE06": "−2", "DD-PBE0": "−2", "HISS": "−2", "HSE06, relaxed": "−2"}, "those_methods_agree_on_it": true, "notes": ["At charge −2, this is the form into which it settled while its hops were searched, 0.81 eV under the first search's lowest in r²SCAN.", "At charge 0, this is the form into which it settled while its hops were searched, 0.22 eV under the first search's lowest in r²SCAN.", "At charge 0, the film doesn't go back once the defect is undone, but in r²SCAN stays 0.07 eV over where it began.", "At charge −1, r²SCAN's search also reached a form that is 0.17 eV lower, but isn't counted, as it spreads its hole over many atoms."], "note_on_the_runs": "A run of rough relaxations has up to four, with the time of all and the steps of the longest.", "run_times": ["rough r²SCAN relaxations of a search, in our DFT code, 49 runs (168 to 169 atoms): 100 to 1,682 s each on 4 vCPUs (AMD EPYC, AMD EPYC 9755, Intel Xeon).", "relaxations with a learned potential, and not DFT, 2 runs (169 atoms): 6 to 7 s each on one shared H100.", "r²SCAN relaxation and single point, in our DFT code, 8 runs (168 to 169 atoms): 211 to 1,183 s each on 8 vCPUs (AMD EPYC, AMD EPYC 9755, Intel Xeon).", "single points in HSE06, DD-PBE0, HISS, with the search for lower states, in our DFT code, 6 runs (169 atoms): 42 to 148 s each on one H100.", "HSE06 relaxation and single point, in our DFT code, 8 runs (169 atoms): 24 to 108 s each on one H100.", "r²SCAN force constants by finite differences, in our DFT code, 5 runs (168 to 169 atoms): 310 to 561 s each on 8 vCPUs (AMD EPYC, Intel Xeon).", "the molecule O₂ in each method, in our DFT code (2 atoms): 75 s on one H200.", "rough r²SCAN relaxations of a search, in our DFT code (168 atoms): 14 s on one H200.", "r²SCAN relaxation and single point, in our DFT code (168 atoms): 16 s on one H200.", "single points in HSE06, DD-PBE0, HISS, with the search for lower states, in our DFT code (168 atoms): 40 s on one H200.", "HSE06 relaxation and single point, in our DFT code (168 atoms): 22 s on one H200.", "single points in r²SCAN, HSE06, DD-PBE0, HISS, with the search for lower states, in our DFT code (168 atoms): 138 s on one H200.", "single points in HSE06, with the search for lower states, in our DFT code (168 atoms): 42 s on one H200."]}